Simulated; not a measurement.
{"material": "amorphous SiO₂/largely crystalline HfO₂ with an oxide layer of Al, at 3.6×10¹⁴ cations/cm²", "family": "thinner and thicker dipole layers between amorphous silica and largely crystalline hafnia", "design": {"dopant": "Al", "codopant": null, "share": 50, "cations": 4}, "added_cations_1e14_per_cm2": {"Al": 3.63}, "method": "Learned potentials made this structure. NEP89 quenched the two films, and PET-MAD relaxed them, and then, with every mass set to 25 u, melted the middle of the stack at 5000 K, held it at 3200 K for 4.5 ps, cooled it to 1400 K in 9 ps and then to 100 K, and relaxed it. r²SCAN at 500 eV (PAW, Γ point, dipole correction) then relaxed it for up to 12 steps, towards 0.12 eV/Å. Atoms tagged 0 stayed where the potentials put them, and those tagged 2 moved as one body. The undoped stacks' and crystalline oxides' values were calculated beforehand in the DFT code, with the same PAW files. A threshold shift is the vacuum step of a blank, which is the same stack with a layer of HfO₂, less this stack's. The blank's layer has as many cations as this one. What HSE06 adds to the blank is taken from a blank with eight. No cell was tested for whether bonds still join the silica to the hafnia.", "check_against_measurements": "At this dose the method failed its check. With La, Al and Y, mean shifts from the blank were 0.165 V off, where predicting no shift gives 0.166, though the three came out in the measured order. From the stack with no layer, which wasn't the check's zero, they were 0.05 V off. The measured values were interpolated or scaled from other doses, and the other elements and quantities are unchecked at this one. Measured with Al alone, in other stacks: +40 mV for each 10¹⁴/cm² (Suarez-Segovia et al., IEEE Electron Device Letters), and +0.12 V for 0.56 nm of its oxide (Zheng et al., IEEE Transactions on Electron Devices, 2022).", "limits": "There is no silicon channel, gate metal or fixed charge, and the layer was put at the interface by hand. The potentials have no explicit long-range electrostatics. PET-MAD's energies favour large dipoles more than r²SCAN's do, so it probably exaggerates differences between layers. The slab's free faces can set its gap. The melt's height is fixed by an assumed volume for each oxide, which the added thickness mostly repeats.", "note": "This is one small glass. Its step scatters from glass to glass by 0.6 to 1.2 V, depending on the layer, so only the mean of many is a prediction. A state's shares are as the DFT code divides it among the atoms, and another division would give other shares.", "zero_of_the_shifts": "The blank only adds HfO₂ to HfO₂, which should shift nothing, yet its vacuum step lies 0.21 ± 0.05 V from that of the stack with no layer, for an unknown cause. So the zero of these shifts is unsure by about that much, and those from the blank were mostly more negative than the measured ones.", "threshold_shift_of_all_cells_V": {"mean": 0.254, "standard_error": 0.081, "cells": 128, "mean_from_the_stack_with_no_layer": 0.468}, "r2SCAN": {"vacuum_step_hafnia_less_silica_eV": -0.619, "slab_gap_eV": 4.24, "highest_filled_state_shares": {"Si": 0.0, "O": 0.94, "Hf": 0.06, "Al": 0.0}, "lowest_empty_state_shares": {"Si": 0.01, "O": 0.43, "Hf": 0.55, "Al": 0.0}, "threshold_shift_V": 0.12, "largest_force_left_eV_per_angstrom": 0.187, "dopants": {"Al": {"effective_coordination_number": 3.94, "oxygen_bond_angstrom": 1.779, "share_of_its_oxygens_on_Si": 0.5, "share_of_its_oxygens_on_Hf": 0.64}}, "Si_O_Si_bridges": 39, "oxygens_on_one_Si": 18, "O_O_bonds": 0}, "structure_from_the_learned_potentials": {"cell_angstrom": [10.5, 10.5, 29.0], "elements": "Si O O Si Si Si Si O O Si Si O Si O O O O O O Si O O Si O O O O Si O Si O Si O O O O O O Si O O O Si O Si O Si Si O Si O Si Si O O Si O O O O O O O Si O Si O O O O O O O O O O Hf O O O O O O Hf Hf O Hf Hf Hf Hf O Hf O O Hf Hf Hf O O O O O O Hf Hf O O O O O O O Hf O O Hf O O O O O Hf O Hf O O O O O O O Hf O Hf O Hf Hf O O O Hf O Hf Hf O O Al Al Al O O O Al O", "tags": "1110011111001010100011011001101010001010101110000111001010011011011101011112112112111111121112112111212211211121221112212111221212211211211122111111111111", "positions_angstrom": [[2.238, 1.704, 11.527], [3.597, 4.289, 10.747], [3.708, 7.931, 11.839], [3.596, 3.694, 6.825], [5.059, 10.08, 8.645], [7.468, 3.017, 12.563], [3.001, 4.21, 16.017], [1.398, 0.374, 11.293], [9.082, 0.83, 16.206], [2.94, 6.665, 12.489], [6.963, 6.134, 8.413], [6.933, 4.547, 8.703], [0.191, 9.825, 11.109], [4.485, 0.013, 5.435], [6.494, 5.847, 11.811], [4.47, 0.942, 7.949], [2.438, 0.376, 15.152], [0.477, 1.61, 8.092], [4.698, 9.013, 7.497], [1.615, 8.083, 7.284], [1.719, 5.097, 16.554], [10.277, 5.9, 9.527], [4.222, 6.594, 6.778], [1.403, 3.123, 11.696], [7.909, 3.381, 11.046], [10.227, 4.294, 7.434], [6.672, 10.283, 8.812], [4.891, 9.06, 11.601], [1.351, 3.654, 18.934], [5.058, 1.201, 6.432], [7.49, 1.412, 12.933], [3.952, 9.093, 6.034], [9.868, 10.384, 9.845], [4.401, 7.62, 5.497], [2.312, 8.982, 6.075], [0.42, 6.954, 7.212], [1.939, 7.05, 13.684], [8.428, 6.353, 7.71], [4.191, 3.085, 9.812], [5.656, 6.439, 7.52], [0.76, 8.342, 10.97], [4.059, 3.789, 8.373], [1.999, 1.709, 14.313], [3.275, 1.82, 10.28], [7.173, 3.226, 9.61], [4.502, 2.638, 5.981], [7.608, 0.792, 7.913], [0.862, 3.185, 7.909], [8.03, 2.126, 8.784], [7.244, 7.16, 11.22], [2.914, 1.584, 12.978], [1.962, 4.321, 10.754], [9.959, 5.845, 7.951], [2.048, 3.235, 6.809], [7.514, 10.047, 14.668], [10.395, 0.1, 8.346], [6.904, 7.133, 9.647], [1.39, 3.783, 9.336], [3.802, 5.15, 6.177], [4.545, 9.63, 10.105], [4.983, 10.235, 12.7], [8.996, 0.065, 7.484], [3.759, 5.358, 18.836], [5.714, 5.252, 13.075], [0.916, 9.347, 8.085], [9.923, 2.031, 16.911], [5.714, 2.648, 10.039], [6.394, 8.433, 11.75], [6.688, 1.162, 6.597], [1.75, 5.849, 11.438], [2.917, 7.122, 7.693], [8.803, 7.148, 11.529], [1.46, 0.919, 19.486], [6.117, 3.181, 18.727], [0.786, 6.307, 18.723], [6.766, 0.312, 23.565], [8.374, 4.802, 15.062], [0.967, 8.994, 18.723], [8.696, 6.089, 21.925], [9.837, 3.486, 16.139], [2.35, 3.207, 14.891], [9.96, 4.048, 21.184], [5.284, 1.047, 15.049], [9.339, 0.285, 13.971], [10.495, 4.734, 17.727], [4.374, 7.808, 17.58], [5.331, 7.047, 15.896], [5.807, 2.194, 16.746], [0.203, 2.423, 20.217], [5.293, 5.889, 22.435], [9.204, 7.725, 19.792], [5.622, 2.219, 20.607], [3.963, 10.436, 19.566], [3.606, 9.48, 22.393], [2.438, 7.297, 18.263], [10.313, 5.991, 20.57], [7.632, 7.667, 21.219], [3.825, 2.41, 19.505], [9.637, 6.01, 14.04], [4.136, 5.677, 13.035], [6.678, 4.89, 23.409], [9.589, 2.503, 18.434], [0.398, 7.59, 21.689], [5.526, 9.931, 22.375], [5.705, 5.135, 18.938], [6.755, 8.278, 19.378], [7.44, 2.755, 21.475], [6.296, 6.034, 20.634], [3.778, 2.961, 16.91], [3.302, 7.873, 19.949], [2.018, 2.552, 21.31], [6.621, 5.968, 17.419], [2.77, 0.624, 21.137], [6.091, 7.959, 22.545], [7.05, 3.352, 15.951], [8.24, 7.231, 17.97], [6.589, 0.376, 17.507], [6.411, 0.344, 20.758], [4.652, 4.176, 21.412], [6.843, 8.327, 16.682], [3.539, 6.62, 22.937], [2.88, 4.148, 20.345], [4.155, 5.331, 15.809], [0.42, 7.153, 14.916], [8.574, 9.346, 21.836], [9.918, 0.88, 21.28], [9.091, 9.089, 17.409], [8.93, 2.476, 23.514], [9.462, 6.251, 16.518], [1.866, 5.715, 20.902], [4.486, 1.366, 21.961], [0.45, 9.655, 16.882], [0.91, 1.269, 17.015], [8.208, 1.004, 22.396], [1.592, 8.027, 16.475], [10.302, 9.343, 20.583], [8.332, 4.131, 22.61], [4.018, 0.055, 17.122], [10.26, 9.103, 14.933], [4.587, 8.608, 14.994], [2.489, 7.747, 21.693], [1.484, 9.679, 21.441], [5.316, 9.402, 18.464], [2.848, 1.381, 18.1], [8.945, 5.389, 18.914], [9.64, 9.915, 12.323], [6.246, 0.383, 13.702], [4.046, 10.233, 15.341], [7.723, 9.906, 16.459], [6.508, 5.825, 14.445], [8.572, 3.645, 13.534], [5.988, 3.641, 12.962], [10.401, 6.862, 10.921], [0.397, 1.511, 14.088]]}, "structure_after_r2SCAN": {"cell_angstrom": [10.5, 10.5, 29.0], "elements": "Si O O Si Si Si Si O O Si Si O Si O O O O O O Si O O Si O O O O Si O Si O Si O O O O O O Si O O O Si O Si O Si Si O Si O Si Si O O Si O O O O O O O Si O Si O O O O O O O O O O Hf O O O O O O Hf Hf O Hf Hf Hf Hf O Hf O O Hf Hf Hf O O O O O O Hf Hf O O O O O O O Hf O O Hf O O O O O Hf O Hf O O O O O O O Hf O Hf O Hf Hf O O O Hf O Hf Hf O O Al Al Al O O O Al O", "tags": "1110011111001010100011011001101010001010101110000111001010011011011101011112112112111111121112112111212211211121221112212111221212211211211122111111111111", "positions_angstrom": [[2.141, 1.832, 11.677], [3.552, 4.397, 10.718], [3.684, 7.949, 11.824], [3.596, 3.694, 6.825], [5.059, 10.08, 8.645], [7.281, 3.076, 12.647], [2.572, 4.157, 16.336], [1.293, 0.5, 11.443], [8.763, 0.661, 16.446], [2.84, 6.748, 12.489], [6.963, 6.134, 8.413], [6.933, 4.547, 8.703], [0.086, 9.955, 11.214], [4.485, 0.013, 5.435], [6.411, 5.97, 12.048], [4.47, 0.942, 7.949], [2.131, 0.453, 15.275], [0.477, 1.61, 8.092], [4.698, 9.013, 7.497], [1.615, 8.083, 7.284], [1.359, 5.002, 17.076], [10.271, 5.956, 9.533], [4.222, 6.594, 6.778], [1.331, 3.272, 11.732], [7.782, 3.35, 11.114], [10.227, 4.294, 7.434], [6.672, 10.283, 8.812], [4.845, 9.104, 11.602], [0.651, 3.691, 19.325], [5.058, 1.201, 6.432], [7.257, 1.491, 13.129], [3.952, 9.093, 6.034], [9.872, 10.436, 9.852], [4.401, 7.62, 5.497], [2.312, 8.982, 6.075], [0.42, 6.954, 7.212], [1.816, 7.193, 13.642], [8.428, 6.353, 7.71], [4.139, 3.13, 9.849], [5.656, 6.439, 7.52], [0.641, 8.455, 11.106], [4.059, 3.789, 8.373], [1.665, 1.781, 14.478], [3.241, 1.906, 10.464], [7.136, 3.213, 9.621], [4.502, 2.638, 5.981], [7.608, 0.792, 7.913], [0.862, 3.185, 7.909], [8.03, 2.126, 8.784], [7.194, 7.177, 11.304], [2.677, 1.764, 13.188], [1.915, 4.408, 10.74], [9.959, 5.845, 7.951], [2.048, 3.235, 6.809], [7.195, 10.02, 14.793], [10.395, 0.1, 8.346], [6.894, 7.035, 9.723], [1.39, 3.783, 9.336], [3.802, 5.15, 6.177], [4.515, 9.666, 10.1], [4.844, 10.247, 12.732], [8.996, 0.065, 7.484], [3.246, 5.203, 19.144], [5.534, 5.305, 13.211], [0.916, 9.347, 8.085], [9.53, 1.907, 17.195], [5.66, 2.652, 10.016], [6.368, 8.514, 11.717], [6.688, 1.162, 6.597], [1.685, 5.946, 11.413], [2.917, 7.122, 7.693], [8.764, 7.114, 11.62], [1.01, 0.943, 19.763], [5.634, 3.028, 18.994], [0.147, 6.38, 18.962], [6.153, 0.205, 23.867], [8.011, 4.747, 15.304], [-0.115, 9.3, 19.056], [8.083, 5.981, 22.227], [9.449, 3.366, 16.459], [1.907, 3.262, 15.153], [9.347, 3.941, 21.485], [4.987, 1.016, 15.218], [9.075, 0.283, 14.088], [9.888, 4.751, 18.016], [3.774, 7.784, 17.784], [4.811, 7.042, 16.114], [5.435, 2.136, 16.997], [-0.42, 2.31, 20.49], [4.681, 5.781, 22.736], [8.543, 7.617, 20.088], [5.022, 2.099, 20.898], [3.415, 10.381, 19.773], [2.994, 9.373, 22.695], [2.058, 6.799, 18.444], [9.713, 5.879, 20.869], [7.02, 7.559, 21.52], [3.278, 2.408, 19.777], [9.59, 5.988, 14.642], [3.957, 5.726, 13.124], [6.065, 4.783, 23.71], [9.046, 2.2, 18.711], [-0.215, 7.482, 21.99], [4.913, 9.824, 22.676], [5.196, 4.972, 19.266], [6.124, 8.207, 19.674], [6.827, 2.648, 21.777], [5.687, 5.932, 20.936], [3.391, 2.926, 17.162], [2.494, 7.701, 20.144], [1.405, 2.444, 21.611], [5.925, 5.966, 17.784], [2.157, 0.516, 21.439], [5.479, 7.852, 22.847], [6.682, 3.296, 16.174], [7.617, 7.15, 18.264], [6.224, 0.341, 17.709], [5.799, 0.237, 21.059], [4.039, 4.068, 21.713], [6.18, 8.361, 16.975], [2.927, 6.513, 23.238], [2.254, 4.013, 20.707], [3.611, 5.37, 16.038], [0.356, 7.36, 14.932], [7.962, 9.239, 22.138], [9.306, 0.773, 21.582], [8.51, 8.774, 17.33], [8.318, 2.368, 23.816], [8.542, 5.947, 16.915], [1.254, 5.607, 21.204], [3.874, 1.259, 22.263], [-0.157, 9.569, 17.178], [0.53, 1.178, 17.261], [7.595, 0.897, 22.697], [1.019, 7.899, 16.816], [9.654, 9.234, 20.939], [7.72, 4.024, 22.912], [3.672, 0.1, 17.307], [10.009, 9.171, 14.982], [4.107, 8.608, 15.188], [1.877, 7.64, 21.994], [0.872, 9.571, 21.743], [4.829, 9.347, 18.628], [2.402, 1.29, 18.378], [8.369, 5.247, 19.298], [9.461, 10.087, 12.364], [5.976, 0.442, 13.847], [3.693, 10.278, 15.531], [7.24, 9.824, 16.583], [6.165, 5.792, 14.686], [8.319, 3.798, 13.625], [5.78, 3.701, 12.978], [10.351, 6.947, 10.918], [0.071, 1.571, 14.214]]}, "run_times": ["melt and quench of 2 cells with the learned potential PET-MAD, 64 runs (154 atoms): 1,910 to 7,190 s each on 4 vCPUs (AMD EPYC, Intel Xeon).", "r²SCAN relaxation, 128 runs (154 atoms): 103 to 840 s each on 16 vCPUs (AMD EPYC, Intel Xeon).", "HSE06 single point, 4 runs (154 atoms): 361 to 595 s each on 16 vCPUs (AMD EPYC)."]}